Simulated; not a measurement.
{"formula": "Sr5Fe4WO15", "space_group": "C2/m", "property": "orbital make-up of the electronic states", "method": {"name": "r²SCAN+U (U = 2.5 eV on Fe and 3 eV on W), with Löwdin's projections of the states", "program": "our DFT code", "known_error": "In our tests on eleven compounds of Cr to Ni, VASP's U, which acts on other orbitals than our DFT code's, gave the d states 1 to 9 points more of the valence edge, in one made the lowest empty state another band's, and moved the d states' centre up by up to 0.4 eV and the anion's p down by up to 0.6 in the five where those were compared, while another choice of orbitals often changes a share by 10 to 60% of itself."}, "notes": ["Our DFT code projects the states on free atoms' orbitals, made orthogonal by Löwdin's method, and our own script averages over energy, so counts and shares are approximate.", "A shell's centre is the mean energy of the middle 80% of its filled states, over all its element's atoms, and its marks are the means around their 10% and 90% points. Its count includes its share of the bonds, so a formally empty shell has one too.", "What a shell has below the lowest energy that is counted, as in the 2s bands of N, O and F, is left out, so its count can be short.", "Energies are from the valence-band top, and states are counted down to −12 eV. A shell may have gaps between its marks, so its centre is a mean and needn't be a level. Weight in a distant band can pull a mark far out, and the centre too.", "The U lowers the filled states of the shell that it acts on and raises the empty ones, so these figures depend on its size.", "The shares of the highest filled and the lowest empty state are means over any states that are degenerate with them. Those within 0.3 eV can differ, since a flatter band nearby can outweigh that state.", "The rest of the states lies in shells that aren't named, such as most elements' outer s, or in no orbital, as between the atoms. Most metals' empty p shells aren't projected on, so their neighbours' counts and shares take in part of that weight.", "The empty d shell of Sr is projected on for the shares, and not for the counts.", "The d shell of Sr is wide enough to take in part of the neighbours' states, so its weight in the filled states can be too high.", "These states are calculated without spin–orbit coupling, which would split W 5d.", "The remaining notes are on the crystal's structure and ground state.", "In our tests on oxides, the gap in r²SCAN with a U missed measured ones by 0.5 eV on average, and was about as often too wide as too narrow.", "r²SCAN+U can choose the wrong magnetic order, or give one to a crystal that really has none."], "caution": "The crystal's structure or ground state is in some doubt; see the notes after the results.", "structure": {"cell": {"a": 16.584, "b": 5.522, "c": 6.779, "beta": 105.76}, "sites": [["Sr", "2a", 0, 0, 0], ["Sr", "4i", 0.2043, 0, 0.8066], ["Sr", "4i", 0.394, 0, 0.6033], ["Fe", "4i", 0.2032, 0, 0.2979], ["Fe", "4i", 0.3985, 0, 0.0904], ["W", "2c", 0, 0, 0.5], ["O", "2b", 0, 0.5, 0], ["O", "4f", 0.25, 0.25, 0.5], ["O", "4i", 0.0987, 0, 0.4082], ["O", "4i", 0.3039, 0, 0.1987], ["O", "8j", 0.0469, 0.2447, 0.6962], ["O", "8j", 0.1496, 0.2463, 0.1025]], "relaxed_in": "r²SCAN+U (U = 2.5 eV on Fe and 3 eV on W)", "starting_structure": "a guess, made by putting other elements into another crystal's structure, and relaxing or resizing it with learned potentials"}, "values": {"filled_shells": {"Fe 3d": {"electrons_per_atom": 5.6, "centre_eV": -5.73, "lower_mark_eV": -7.1, "upper_mark_eV": -1.8}, "W 5d": {"electrons_per_atom": 3.0, "centre_eV": -5.2, "lower_mark_eV": -6.6, "upper_mark_eV": -3.6}, "O 2p": {"electrons_per_atom": 5.1, "centre_eV": -2.73, "lower_mark_eV": -5.7, "upper_mark_eV": -0.9}}, "shares_within_0.3_eV_of_the_valence_band_top_percent": {"O 2p": 74, "Fe 3d": 21, "the rest": 5}, "shares_within_0.3_eV_of_the_conduction_band_bottom_percent": {"O 2p": 64, "Fe 3d": 29, "W 5d": 1, "the rest": 6}, "shares_of_the_highest_filled_state_percent": {"O 2p": 72, "Fe 3d": 22, "W 5d": 1, "the rest": 5}, "shares_of_the_lowest_empty_state_percent": {"O 2p": 65, "Fe 3d": 29, "the rest": 5}, "other_spins_edge_below_the_valence_band_top_eV": 0.33, "other_spins_edge_above_the_conduction_band_bottom_eV": 1.46, "top_and_bottom_have_opposite_spins": false}, "ground_state": {"method": "r²SCAN+U", "program": "our DFT code", "energy_above_hull_meV_per_atom": 5, "magnetic_order": "ferrimagnetic", "kind_of_order_is_decided_in_this_method": false}, "notes_on_the_results": {"notes": ["The remaining notes are on the crystal's structure and ground state.", "The magnetic order is undecided, since the lowest states are too close to rank with confidence.", "In its magnetic order, a distortion shifts atoms by up to 0.08 Å, which is averaged out in the structure that is given.", "The electrons with a U may settle in several states, and this is the lowest that a search found in this cell."]}, "run_times": {"this_property": ["Our DFT code, r²SCAN+U single point with density of states, 2 runs (25 atoms, 180 k-points, 1,089-point k-mesh for the density of states, spin-polarised): 11 to 16 min each on 16 vCPUs (AMD EPYC).", "Of these, the runs added for the analysis of the shells (methods run: r²SCAN+U) used 3.0 vCPU-hours.", "Of these, the runs added for the analysis of the band edges (methods run: r²SCAN+U) used 4.2 vCPU-hours.", "A calculation may also rest on runs that weren't added for it."]}}